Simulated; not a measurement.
{"formula": "NbNiAuZn", "space_group": "P4mm", "property": "relaxed structure and formation energy", "method": {"name": "r²SCAN", "program": "our DFT code", "known_error": "On alloys and other crystals with few anions or none in our tests, it missed measured formation enthalpies by 0.05 eV per atom and volumes by 1.5% on average. Its competing phases and elements may have used any of our builds. Put on one zero, their energies agreed within 0.13 meV per atom in nine of ten, but about one magnetic run in fifty ended in another state."}, "notes": ["A learned potential took the relaxation's first steps, and DFT finished it. No distortion of lower symmetry was looked for, except any that an order of spins or orbitals brings, so the crystal may be unstable against one.", "The values with spin–orbit coupling rest on a further run, with no atom moved. All the others leave it out. In our tests on six compounds, our DFT code and VASP differed by 0.01 eV per atom on average in the coupling's effect on the formation energy.", "The hull is built from a list of measured and predicted phases of these elements, in the same method. Most of those were relaxed by a learned potential and then loosely by DFT, which in a few left the potential's cell as it was.", "In our tests the cohesive energies of 22 transition metals missed by 0.4 eV per atom on average, and a compound carries its elements' errors in proportion.", "The states at the Fermi level are averaged over about 0.1 eV.", "The formation energy is relative to bcc Nb, ferromagnetic fcc Ni, fcc Au and hcp Zn.", "Our list of phases has no other structure of this formula, so none was compared."], "caution": "Some of these results are doubtful; see the notes after them.", "values": {"formation_energy_eV_per_atom": -0.205, "energy_above_hull_meV_per_atom": 35, "cohesive_energy_eV_per_atom": 4.2, "band_gap_eV": 0.0, "states_at_fermi_level_per_eV_per_atom": 0.68, "unenhanced_sommerfeld_coefficient_mJ_per_K2_per_mol_of_atoms": 1.6, "density_g_per_cm3": 11.74, "volume_Å3_per_atom": 14.63, "magnetic_order": "none", "list_of_orders": [{"order": "spins opposed in all of the Ni–Ni pairs at 7.23 Å (0.2 μB on Ni)", "energy_meV_per_magnetic_atom": -3.0}, {"order": "parallel spins (0.1 μB on Ni)", "energy_meV_per_magnetic_atom": -0.9}, {"order": "no moments", "energy_meV_per_magnetic_atom": 0}], "formation_energy_with_spin_orbit_eV_per_atom": -0.217, "band_gap_with_spin_orbit_eV": 0.0, "states_at_fermi_level_with_spin_orbit_per_eV_per_atom": 0.69, "dimensions_of_bonding": 3, "is_polar": true, "nearest_neighbours_Å": {"Ni–Zn": 2.47, "Nb–Ni": 2.66, "Au–Zn": 2.77}, "neighbours": {"Nb": "4 Ni at 2.66 Å, 4 Nb at 2.85 Å and 4 Au at 2.94 Å", "Ni": "4 Zn at 2.47 Å, 4 Nb at 2.66 Å and 4 Ni at 2.85 Å [distorted cuboctahedron]", "Au": "4 Zn at 2.77 Å, 4 Au at 2.85 Å and 4 Nb at 2.94 Å", "Zn": "4 Ni at 2.47 Å, 4 Au at 2.77 Å and 4 Zn at 2.85 Å"}, "shortest_distances_of_other_pairs_Å": {"Nb–Zn": 3.17, "Ni–Au": 3.34}, "lowest_mixture_of_other_formulas": [{"formula": "NbNi3", "space_group": "Pmmn", "share_of_atoms": 0.333, "formation_energy_eV_per_atom": -0.281, "structure_is_from": "the Materials Project"}, {"formula": "AuZn", "space_group": "P2_13", "share_of_atoms": 0.333, "formation_energy_eV_per_atom": -0.232, "structure_is_by_analogy": true}, {"formula": "Nb3Au2", "space_group": "I4/mmm", "share_of_atoms": 0.208, "formation_energy_eV_per_atom": -0.193, "structure_is_from": "the Materials Project"}, {"formula": "NbZn2", "space_group": "P6_3/mmc", "share_of_atoms": 0.125, "formation_energy_eV_per_atom": -0.232, "structure_is_from": "the Materials Project"}], "energy_above_that_mixture_meV_per_atom": 35}, "structure": {"cell": {"a": 2.846, "c": 7.226}, "sites": [["Nb", "1a", 0, 0, 0], ["Ni", "1b", 0.5, 0.5, 0.2399], ["Au", "1b", 0.5, 0.5, 0.7026], ["Zn", "1a", 0, 0, 0.4387]], "relaxed_in": "r²SCAN", "before_relaxation": {"source": "a calculated one from the Alexandria database", "space_group": "P4mm", "cell": {"a": 2.89, "c": 7.266}, "sites": [["Nb", "1a", 0, 0, 0], ["Ni", "1b", 0.5, 0.5, 0.237], ["Au", "1b", 0.5, 0.5, 0.7053], ["Zn", "1a", 0, 0, 0.4399]]}}, "notes_on_the_results": {"notes": ["The AuZn in the mixture lies 10 meV per atom below a measured form, which is in space group Pm-3m (COD 1510322).", "This is the lowest state found from eight collinear starts. The list's distances and energies, per Ni, are from rougher runs with fewer k-points, on the structure relaxed from parallel spins. With the two compared states relaxed and with the full k-points, the lowest of them loses its moments."]}, "run_times": {"relaxation_and_ground_state": ["The learned potential PET-OMat, first guess at the structure, which DFT may not use (4 atoms): 9 s on 4 vCPUs (Intel Xeon).", "Our DFT code, r²SCAN single point, 10 runs: from 9 s (4 atoms, 144 k-points, spin-polarised) to 30 s (8 atoms, 288 k-points, spin-polarised, light settings) on 4 vCPUs (AMD EPYC), summing to 2.6 min.", "Our DFT code, r²SCAN single point, 2 runs (8 atoms, 1,734 k-points, spin-polarised): 18 to 21 s each on 16 vCPUs (AMD EPYC).", "Our DFT code, r²SCAN relaxation, 2 runs (4 atoms, 600 k-points, spin-polarised, 7 steps): 28 s each on 4 vCPUs (AMD EPYC).", "Our DFT code, r²SCAN relaxation, 3 runs (4 atoms, 3,468 k-points, 5 steps): from 19 s to 35 s (spin-polarised) on 16 vCPUs, summing to 88 s.", "Our DFT code, r²SCAN single point with band energies (4 atoms, 726 k-points, bands at 333 k-points): 14 s on 4 vCPUs (AMD EPYC).", "Our DFT code, r²SCAN single point with density of states (4 atoms, 2,304 k-points): 19 s on 4 vCPUs (AMD EPYC).", "Our DFT code, r²SCAN+SOC single point with density of states (4 atoms, 2,304 k-points): 18 s on 16 vCPUs (AMD EPYC).", "Together these used 56 vCPU-minutes."]}}